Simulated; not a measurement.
{"formula": "Ba5V3O12F", "space_group": "P6_3/m", "property": "point defect", "of": {"defect": "F on O's site", "site": ["O", "12i", 0.0918, 0.3466, 0.5765]}, "method": {"name": "DD-RSH-CAM supercell at one k-point, with the atoms held where r²SCAN left them after a search in PBEsol, and corrected for its size", "program": "Our DFT code for the hybrid's energies, with VASP 6.6.1 for the search and the defect's orbitals, our DFT code for the band gap and the permittivities, and pydefect 0.10.1 for the correction", "known_error": "This sort of defect wasn't checked systematically, but donors' levels deeper than 0.1 eV were 0.4 eV from measured ones on average, and anion vacancies' 0.2 eV. Those checks against measurement, and any on this hybrid's levels in the notes, took its energies from VASP, and weren't repeated with our DFT code's, which are used here."}, "notes": ["Each charge's spin was chosen at a k-point that splits degenerate levels, and in PBEsol unless another came close there, so a higher one may be the true one. Only the nearest neighbours are listed, so longer bonds may be left out.", "The remaining notes are on the crystal's structure and ground state.", "In our tests on thirteen oxides of pentavalent V, the gap in r²SCAN was from 13% narrower than the measured one to 30% wider, and more often wider."], "caution": "Some of these results are doubtful; see the notes after them.", "values": {"host_band_gap_eV": 7.92, "stable_charges": null, "transition_levels": [{"charges": "+1/0", "above_valence_band_eV": 4.11, "below_conduction_band_eV": 3.8}, {"charges": "0/-1", "above_valence_band_eV": null, "below_conduction_band_eV": null}]}, "structure": {"cell": {"a": 10.448, "c": 7.871}, "sites": [["Ba", "4f", "1/3", "2/3", 0.0006], ["Ba", "6h", 0.0151, 0.2552, 0.25], ["V", "6h", 0.4015, 0.3677, 0.25], ["O", "6h", 0.1549, 0.6739, 0.25], ["O", "6h", 0.5339, 0.1249, 0.25], ["O", "12i", 0.0918, 0.3466, 0.5765], ["F", "2a", 0, 0, 0.25]], "relaxed_in": "r²SCAN", "starting_structure": "a calculated one from the Materials Cloud three-dimensional crystals database, as copied in the data set Massive Atomic Diversity"}, "ground_state": {"method": "r²SCAN", "program": "our DFT code", "energy_above_hull_meV_per_atom": 0, "magnetic_order": "none"}, "notes_on_the_results": {"notes": ["Charges from +1 to −1 were calculated, in a supercell of 84 atoms whose images lie 10.4 Å apart. There, at one mean-value k-point, away from Γ, VASP relaxed 14 defect structures with PBEsol, and then, with r²SCAN, the best at each charge that the defect held. A relaxation stops, often at its first step in the second functional, once it is predicted to gain under 4 meV more in the first or 8 meV in the second, and that gain is counted. One that runs out of steps may have up to 50 meV left. The size correction (after Kumagai and Oba) uses a static permittivity of 10.0 to 10.6 by axis. Of three sites it is on the one that is lowest at a charge of +1, by 0.03 and 0.09 eV in PBEsol. Its other charges were started only there, and on another site its levels may differ.", "VASP then ran DD-RSH-CAM on three of the defect's structures and on the perfect cell, with the atoms held. Those are the states that were stable in r²SCAN or might become so, and the hybrid hasn't tested any other charge. The valence-band top is the perfect cell's highest level, moved by r²SCAN's step from its k-point to the true top, and the gap of 7.9 eV is DD-RSH-CAM's by our DFT code. DD-RSH-CAM's share of exact exchange falls from 100% at short range to 31% at long range, which is the inverse of the crystal's electronic permittivity, and is half way between at 0.4 Å. Where a band edge is made of d levels whose shell isn't full, DD-RSH-CAM's gap can be far too wide: by 1 to 3 eV in the monoxides from MnO to NiO (Liu et al., 2020, J. Phys.: Condens. Matter 32, 015502). In our tests it is 0.7 eV too wide in TiO₂, whose shell is empty, and in LiCoO₂, whose cobalt has no moment, it is 6.5 eV where HSE06 gives 4.2. Our DFT code then ran each of VASP's DD-RSH-CAM supercells again, with its own PAW files, starting from VASP's spins, and sought no other spin. The hybrid's energies and forces, the potentials for its size corrections and the perfect cell's levels are all our DFT code's. VASP's runs give only the shapes and heights of the defect's orbitals, which decide whether a state counts, and the atoms' shares of the spin.", "The study in r²SCAN has these doubts. At a charge of −1, but for the move of the conduction-band bottom to HSE06's, electrons are bound hardly more deeply than in the perfect crystal, if at all, and may lie on the host. So that charge isn't counted. Whether a charge more negative than 0 is stable isn't known, since that turns on an energy that this method can't give. The hybrid ran only on its structures, so a level beside a charge of −1 isn't settled here either.", "As the Fermi level rises through the gap, the defect's charge seems to go from +1 to 0, then −1. (+1/0) lies 4.11 eV above the valence-band top and 3.80 eV below the conduction-band bottom. (0/−1) isn't settled, and came out 6.21 eV above the valence-band top and 1.71 eV below the conduction-band bottom.", "Counting from the valence-band top, the study from r²SCAN's energies, in HSE06's gap of 5.7 eV, has (+1/0) at 3.84 eV; (0/−1) at 5.16 eV. That puts (+1/0) 1.85 eV and (0/−1) 0.52 eV below HSE06's conduction-band bottom. Not all of that study's levels are settled. That study's figures are by VASP.", "At a charge of +1, it has 1 V at 1.83 Å, where O had 1 V at 1.71 Å. At a charge of 0, with one unpaired electron and 86% of the atoms' spin on one V, it has 1 V at 1.93 Å and 1 Ba at 2.70 Å, where O had 1 V at 1.71 Å and 1 Ba at 2.72 Å. At a charge of −1, with two unpaired electrons and 96% of the atoms' spin on one V, it has 1 V at 2.29 Å and 3 Ba at 2.62 to 2.90 Å, where O had 1 V at 1.71 Å and 3 Ba at 2.72 to 3.08 Å.", "At a charge of −1, DD-RSH-CAM leaves a force of 2.5 eV/Å, net of any in the perfect cell, on an atom, so that state might gain up to some tenths of an eV by relaxing.", "In r²SCAN another spin lay about as low at a charge of −1. The hybrid wasn't run with that spin, so such a charge may be more stable than it seems here."]}, "run_times": {"this_property": ["Our DFT code, r²SCAN DFPT permittivity and Born charges with their ground state (42 atoms, 3×3×3 k-mesh, further k-points of its own for the field's response): 34 s on 16 vCPUs (AMD EPYC).", "Our DFT code, RPA@r²SCAN dielectric matrix at one q-point with its ground state (42 atoms, 1 k-point, 3,104 empty bands, 100 eV screening cutoff): 1.7 min on 16 vCPUs (AMD EPYC).", "Our DFT code, DD-RSH-CAM single point (42 atoms, 12 k-points): 3.3 min on 16 vCPUs (Intel Xeon).", "Our DFT code, DD-RSH-CAM's screened stand-in single point with band energies (42 atoms, 12 k-points, bands at 2 k-points): 5.3 min on 16 vCPUs (Intel Xeon).", "Our DFT code, r²SCAN single point (42 atoms, 3×3×3 k-mesh): 34 s on 4 vCPUs (Intel Xeon).", "Our DFT code, HSE06 single point with band energies (42 atoms, 12 k-points, bands at 2 k-points): 5.6 min on 16 vCPUs (Intel Xeon).", "Our DFT code, r²SCAN single point with band energies (42 atoms, 36 k-points, bands at 4 k-points): 8 s on 16 vCPUs (AMD EPYC).", "Our DFT code, r²SCAN DFPT Γ-point phonons, permittivity and Born charges with their ground state (42 atoms, 3×3×3 k-mesh, further k-points of its own for the field's response): 3.0 min on 16 vCPUs (AMD EPYC).", "pydefect, finite-size charge corrections, 16 runs: 2 to 3 s each on 4 vCPUs, summing to 41 s.", "pydefect, finite-size charge corrections, 2 runs: 2 to 3 s each on 16 vCPUs (Intel Xeon).", "Our DFT code, DD-RSH-CAM single point of a supercell, 4 runs (84 atoms, 1 k-point): from 14 min to 2.5 h (spin-polarised) on 4 vCPUs (Intel Xeon), summing to 3.7 h.", "Its runs, timed or not, include those on the perfect crystal, and the semilocal search for the defect's structures."]}}